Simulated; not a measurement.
{"formula": "MnS2", "space_group": "Pmn2_1", "property": "band gap", "method": {"name": "HSE06, without phonons or spin–orbit coupling", "program": "dft", "known_error": "In our tests on 44 magnetic insulators of 3d metals, HSE06 missed the measured gap, mostly an edge of absorption, by 0.7 eV on average, and was usually too wide."}, "notes": ["Whether the gap is direct is judged in the zone of the magnetic cell, which is twice as large as the crystal's primitive cell and folds its bands.", "HSE06 can hold up moments and open a false gap in a compound that is really a metal, as many with one d electron or a mixed valence are.", "The remaining notes are on the crystal's structure and ground state.", "r²SCAN+rVV10 can choose the wrong magnetic order, or give one to a crystal that really has none."], "caution": "The crystal's structure or ground state is in some doubt; see the notes after the results.", "values": {"band_gap_eV": 0.8, "gap_type": "indirect", "least_direct_gap_eV": 1.13}, "measured": ["Measured on MnS2 (Pa-3): band gap 2.0 eV (approximate value quoted from Zhou et al.)."], "structure": {"cell": {"a": 3.345, "b": 5.75, "c": 11.4}, "sites": [["Mn", "2a", 0, -0.0768, 0], ["Mn", "2a", 0, 0.5852, 0.4989], ["S", "2a", 0, 0.2465, 0.3856], ["S", "2a", 0, 0.2535, 0.8812], ["S", "2a", 0, 0.5844, 0.113], ["S", "2a", 0, 0.9153, 0.6174]], "relaxed_in": "r²SCAN+rVV10", "starting_structure": "a calculated one from the Open Quantum Materials Database"}, "ground_state": {"method": "r²SCAN+rVV10", "program": "dft", "energy_above_hull_meV_per_atom": 0, "band_gap_eV": 0.54, "magnetic_order": "antiferromagnetic"}, "notes_on_the_results": {"notes": ["The remaining notes are on the crystal's structure and ground state.", "The crystal's relaxation moved far from the starting structure."]}, "run_times": {"this_property": ["HSE06 single point with band energies (24 atoms, 24 k-points, bands at 6 k-points, spin-polarised): 2.2 min on 16 vCPUs (Intel Xeon).", "HSE06 single point with band energies (24 atoms, 24 k-points, bands at 6 k-points, spin-polarised): 2.1 min on 32 vCPUs (Intel Xeon).", "PBEsol+U single point, 6 runs (24 atoms, 6 k-points, spin-polarised): 11 to 16 s each on 4 vCPUs (Intel Xeon), summing to 87 s.", "PBEsol+U search for the lowest filling of the orbitals (24 atoms, 6 k-points, spin-polarised, light settings): 42 s on 4 vCPUs (Intel Xeon).", "Together these used 1.9 vCPU-hours."]}}